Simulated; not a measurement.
{"formula": "CaEu(OH)2I2", "space_group": "Cm", "property": "effective masses", "method": {"name": "r²SCAN without spin–orbit coupling or phonons, as the bare bands' conductivity masses, averaged over each edge's carriers at 300 K", "program": "The DFT code and BoltzTraP2 26.3.1", "known_error": "We have no test on magnets or on bands as narrow as its holes', whose masses depend strongly on the functional, and whose real carriers often hop as small polarons."}, "notes": ["A carrier's mass is the harmonic mean over directions.", "The distance to the next band is the least at one k-point, among the states within 0.1 eV of the edge.", "A density-of-states mass is that of one band with both spins which would hold as many carriers.", "Spin–orbit coupling on its heavy atoms can change the masses markedly.", "The moments are held in their order, which a real crystal may have lost at 300 K. Another order, even of nearly the same energy, can halve or double a heavy mass.", "Values are capped at 50 mₑ. A heavier mass is only rough, and the interpolation's noise can make it far too light.", "r²SCAN puts europium's filled 4f states too high, so the holes here may be theirs where a real crystal's aren't.", "Coordinates of k are in the reciprocal axes of the conventional cell.", "The remaining notes are on the crystal's structure and ground state.", "r²SCAN can make the volume of a compound of divalent Eu 5% too small.", "r²SCAN puts europium's filled 4f states too high, so the real gap may be much wider than r²SCAN's.", "With spin–orbit coupling a gap in r²SCAN is usually too narrow, so it needn't be nearer the real one than the gap without.", "r²SCAN can choose the wrong magnetic order, or give one to a crystal that really has none."], "caution": "Some of these results are doubtful; see the notes after them.", "values": {"electron_mass_mₑ": 0.33, "electron_masses_by_direction_mₑ": {"at 10° from the normal to the bc plane": 0.32, "along b": 0.33, "at 10° from c": 0.34}, "electron_density_of_states_mass_mₑ": 0.2, "effective_density_of_conduction_states_at_300_K_per_cm3": 2.3e+18, "conduction_bottom_at": "Γ", "distance_to_the_next_conduction_band_of_its_spin_eV": 0.98, "distance_to_the_conduction_bottom_of_the_other_spin_eV": 0.15, "hole_mass_mₑ": "over 50", "hole_masses_by_direction_mₑ": {"along b": 23, "at 19° from a": "over 50", "at 19° from the normal to the ab plane": "over 50"}, "hole_density_of_states_mass_mₑ": 17, "effective_density_of_valence_states_at_300_K_per_cm3": 1.7e+21, "valence_top_at": "near k = (0.88, 0.39, 0.01)", "distance_to_the_next_valence_band_of_its_spin_eV": 0.0, "distance_to_the_valence_top_of_the_other_spin_eV": "over 3"}, "structure": {"cell": {"a": 11.996, "b": 4.248, "c": 7.327, "beta": 108.67}, "sites": [["Ca", "2a", 0, 0, 0], ["Eu", "2a", 0.4088, 0, 0.565], ["O", "2a", 0.5437, 0, 0.9033], ["O", "2a", 0.8674, 0, 0.6937], ["H", "2a", 0.6272, 0, 0.922], ["H", "2a", 0.7856, 0, 0.6862], ["I", "2a", 0.1049, 0, 0.4698], ["I", "2a", 0.3044, 0, 0.0837]], "relaxed_in": "r²SCAN", "starting_structure": "a calculated one from the Open Quantum Materials Database"}, "ground_state": {"method": "r²SCAN", "program": "dft", "energy_above_hull_meV_per_atom": 4, "magnetic_order": "ferromagnetic", "kind_of_order_is_decided_in_this_method": false}, "notes_on_the_results": {"notes": ["Holes, whose edge lies at a point near k = (0.88, 0.39, 0.01): 23.4 mₑ along b, 85 at 19° from a and 190 at 19° from the normal to the ab plane, with a harmonic mean of 50. Their density-of-states mass, that of one band with both spins which would hold as many carriers as all their valleys do, is 16.7 mₑ. At the edge's own wavevector, the next band of its spin lies 0.09 eV lower. Among the states within 0.1 eV of the edge, that vertical distance falls to zero. The other spin's edge lies about 3.35 eV lower.", "The gap of these bands, 1.03 eV, is well under HSE06's, 2.80, so their edges may be other states than the real ones, or have other shapes.", "The remaining notes are on the crystal's structure and ground state.", "The magnetic order is undecided, since the lowest states are too close to rank with confidence.", "The gap depends on the order: in r²SCAN and on the same k-points, another state, with opposed spins and no net moment, has a gap that is 0.08 eV wider."]}, "run_times": {"this_property": ["r²SCAN single point with band energies, 7 runs (8 atoms, 288 k-points, spin-polarised): from 8 s (bands at 1 k-point) to 64 s (bands at 171 k-points) on 16 vCPUs, summing to 4.0 min.", "BoltzTraP2, band interpolation and Boltzmann transport (8 atoms, 9 bands, 449 irreducible k-points): 30 s on 4 vCPUs (AMD EPYC).", "Together these used 67 vCPU-minutes."]}}